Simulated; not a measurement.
{"material": "amorphous SiO₂/largely crystalline HfO₂ with an oxide layer of 50% Ba and 50% Te", "family": "dipole layers between amorphous silica and largely crystalline hafnia", "design": {"dopant": "Te", "codopant": "Ba", "share": 50}, "added_cations_1e14_per_cm2": {"Ba": 3.63, "Te": 3.63}, "method": "Learned potentials made this structure. NEP89 quenched the two films, and PET-MAD relaxed them, and then, with every mass set to 25 u, melted the middle of the stack at 5000 K, held it at 3200 K for 4.5 ps, cooled it to 1400 K in 9 ps and then to 100 K, and relaxed it. r²SCAN at 500 eV (PAW, Γ point, dipole correction) then relaxed it for up to 12 steps, towards 0.12 eV/Å. Atoms tagged 0 stayed where the potentials put them, and those tagged 2 moved as one body. The undoped stacks' and crystalline oxides' values were calculated beforehand in the DFT code, with the same PAW files. A threshold shift is the vacuum step of a blank, which is the same stack with a layer of HfO₂, less this stack's.", "check_against_measurements": "This method missed its check: for six elements, differences between mean shifts were 0.32 V off, where 0.25 was allowed and predicting no change gives 0.44. That supports a large change's direction, and not its size. The other quantities are unchecked. No measured shift was compared for Ba. No measured shift was compared for Te.", "limits": "There is no silicon channel, gate metal or fixed charge, and the layer was put at the interface by hand. The potentials have no explicit long-range electrostatics. PET-MAD's energies favour large dipoles more than r²SCAN's do, so it probably exaggerates differences between layers. The slab's free faces can set its gap. The melt's height is fixed by an assumed volume for each oxide, which the added thickness mostly repeats.", "note": "This is one small glass. Its step scatters from glass to glass by 0.6 to 1.2 V, depending on the layer, so only the mean of many is a prediction. A state's shares are as the DFT code divides it among the atoms, and another division would give other shares.", "zero_of_the_shifts": "The blank only adds HfO₂ to HfO₂, which should shift nothing, yet its vacuum step lies 0.26 ± 0.05 V from that of the stack with no layer, for an unknown cause. So the zero of these shifts is unsure by about that much, and those from the blank were mostly more negative than the measured ones.", "threshold_shift_of_all_cells_V": {"mean": -1.042, "standard_error": 0.08, "cells": 127, "mean_from_the_stack_with_no_layer": -0.766}, "r2SCAN": {"vacuum_step_hafnia_less_silica_eV": -0.372, "slab_gap_eV": 3.347, "highest_filled_state_shares": {"Si": 0.05, "O": 0.94, "Hf": 0.0, "Ba": 0.01, "Te": 0.0}, "lowest_empty_state_shares": {"Si": 0.01, "O": 0.45, "Hf": 0.1, "Ba": 0.04, "Te": 0.41}, "threshold_shift_V": -1.154, "largest_force_left_eV_per_angstrom": 0.088, "dopants": {"Ba": {"effective_coordination_number": 4.97, "oxygen_bond_angstrom": 2.693, "share_of_its_oxygens_on_Si": 0.55, "share_of_its_oxygens_on_Hf": 0.35}, "Te": {"effective_coordination_number": 3.24, "oxygen_bond_angstrom": 1.904, "share_of_its_oxygens_on_Si": 0.14, "share_of_its_oxygens_on_Hf": 0.71}}, "Si_O_Si_bridges": 45, "oxygens_on_one_Si": 6, "O_O_bonds": 0}, "structure_from_the_learned_potentials": {"cell_angstrom": [10.5, 10.5, 30.0], "elements": "Si Si O O Si O Si O Si Si O O O O O O Si O O Si O O Si O O O O O Si O O O O Si O O Si Si O O Si O Si Si O O Si Si O O O O O O Si O O O O O O O Si O O Si O Si Si O O Si O O O Hf Hf O Hf Hf O Hf Hf O O O O O O Hf O O O O O O O O O Hf Hf O O O Hf Hf O O O Hf O O O O Hf O Hf O O Hf Hf O Hf Hf Hf Hf O O O O O Hf O Hf O O O O O Hf O O O Hf Ba O O O O O O O O Te Ba O O Te O Ba O Te Te Ba", "tags": "10101111000111100010000110110000000110011110001110101001110001100001000111221222111212212211122122212112111212222121112212112121112222112121112211111111111111111111", "positions_angstrom": [[0.082, 5.257, 11.063], [3.743, 7.962, 6.27], [7.3, 6.411, 13.047], [6.683, 7.696, 8.165], [8.852, 6.208, 13.454], [1.336, 7.957, 9.548], [7.188, 10.326, 11.738], [2.716, 5.636, 9.326], [7.82, 4.75, 7.323], [2.595, 2.684, 7.6], [5.491, 1.182, 6.436], [3.558, 0.591, 13.51], [5.081, 5.243, 12.552], [6.142, 0.511, 12.747], [6.464, 9.947, 10.334], [7.615, 5.301, 8.842], [2.109, 6.927, 8.58], [10.08, 1.79, 8.436], [6.271, 6.636, 10.624], [6.416, 6.373, 9.05], [4.412, 10.348, 8.398], [3.906, 3.559, 7.919], [4.159, 0.345, 6.862], [9.711, 8.699, 10.782], [4.968, 7.876, 12.6], [9.396, 4.462, 7.16], [2.691, 3.821, 12.564], [4.331, 0.765, 10.866], [6.806, 7.455, 6.553], [1.114, 6.364, 7.448], [6.284, 1.548, 8.933], [2.072, 2.208, 9.036], [2.573, 7.153, 5.418], [4.028, 4.717, 9.04], [5.128, 5.672, 8.387], [0.174, 3.779, 10.296], [10.196, 7.771, 9.573], [6.64, 1.864, 7.368], [7.368, 5.939, 6.298], [1.277, 5.971, 11.8], [9.992, 1.108, 12.196], [9.415, 5.14, 12.287], [9.424, 8.85, 12.361], [9.496, 8.738, 6.625], [3.752, 9.564, 5.97], [1.523, 3.654, 6.926], [4.651, 1.11, 12.458], [0.561, 2.306, 9.668], [4.43, 4.03, 10.421], [0.493, 5.216, 5.23], [4.991, 2.687, 12.51], [6.892, 3.44, 7.09], [9.976, 2.321, 13.19], [9.544, 8.254, 8.187], [1.056, 6.641, 5.856], [9.924, 6.222, 9.901], [8.437, 0.888, 11.535], [0.454, 1.246, 10.883], [3.296, 7.754, 7.834], [2.926, 1.389, 6.709], [8.011, 1.134, 6.97], [7.835, 9.074, 12.498], [4.14, 4.011, 12.044], [10.473, 7.84, 5.673], [5.292, 7.533, 5.938], [9.605, 1.288, 6.942], [10.063, 10.273, 6.56], [5.333, 0.397, 9.624], [0.107, 3.94, 6.222], [7.954, 8.522, 6.083], [10.096, 2.412, 5.834], [5.874, 6.649, 12.236], [5.639, 3.956, 19.039], [2.222, 7.096, 14.93], [1.907, 3.992, 22.953], [8.627, 0.491, 24.335], [7.122, 2.321, 19.396], [4.625, 7.497, 22.759], [3.38, 0.493, 24.344], [6.041, 2.243, 23.234], [8.454, 9.196, 20.761], [1.542, 9.266, 19.183], [1.803, 2.056, 19.492], [9.878, 3.995, 22.748], [0.668, 3.786, 19.244], [9.877, 0.494, 22.752], [4.676, 2.247, 24.711], [5.286, 9.244, 20.933], [4.626, 0.497, 22.756], [0.794, 5.743, 23.234], [8.277, 3.959, 19.003], [3.708, 2.836, 15.627], [0.563, 9.18, 21.059], [9.875, 7.494, 22.749], [1.906, 7.495, 22.954], [8.082, 0.641, 19.034], [9.924, 2.246, 24.709], [7.484, 9.244, 24.758], [7.484, 5.739, 24.763], [9.546, 7.605, 20.702], [6.041, 9.243, 23.236], [3.252, 2.3, 20.946], [8.444, 5.916, 20.51], [2.234, 2.244, 24.77], [1.853, 5.488, 19.205], [9.486, 0.483, 20.576], [5.777, 5.682, 21.061], [2.235, 9.244, 24.769], [0.385, 0.525, 19.059], [3.379, 7.494, 24.346], [7.156, 0.493, 22.943], [4.626, 4.001, 22.759], [1.906, 0.494, 22.956], [3.161, 3.749, 18.866], [0.793, 2.243, 23.238], [5.858, 2.273, 21.13], [6.95, 5.681, 19.032], [2.844, 0.084, 19.854], [9.925, 9.24, 24.709], [8.63, 7.49, 24.335], [9.651, 4.052, 20.573], [7.483, 2.241, 24.758], [4.51, 0.631, 20.71], [4.465, 7.33, 20.594], [0.792, 9.243, 23.237], [4.519, 2.653, 17.561], [7.156, 3.993, 22.944], [3.226, 5.56, 20.726], [6.909, 3.583, 14.641], [6.637, 2.468, 17.196], [7.153, 7.491, 22.951], [3.379, 3.993, 24.345], [9.925, 5.741, 24.706], [8.629, 3.991, 24.334], [9.167, 5.692, 14.936], [2.676, 1.599, 17.608], [4.676, 5.744, 24.72], [0.511, 5.797, 20.92], [2.233, 5.744, 24.765], [4.416, 3.966, 20.664], [0.52, 2.144, 21.136], [2.822, 6.015, 17.455], [4.678, 9.246, 24.715], [6.039, 5.741, 23.242], [1.173, 4.401, 14.296], [0.139, 5.63, 17.603], [2.041, 8.852, 17.18], [10.454, 7.938, 18.825], [9.764, 7.569, 13.254], [10.327, 10.111, 12.846], [5.568, 7.196, 18.947], [5.244, 1.238, 18.911], [8.132, 7.194, 18.03], [3.216, 7.537, 16.43], [6.489, 9.483, 18.002], [8.534, 2.312, 20.908], [2.706, 7.69, 19.659], [9.791, 7.178, 17.103], [6.779, 5.211, 16.99], [2.52, 8.122, 12.469], [4.687, 0.446, 16.312], [3.076, 1.014, 15.582], [7.767, 3.784, 16.237], [7.514, 3.328, 12.296]]}, "structure_after_r2SCAN": {"cell_angstrom": [10.5, 10.5, 30.0], "elements": "Si Si O O Si O Si O Si Si O O O O O O Si O O Si O O Si O O O O O Si O O O O Si O O Si Si O O Si O Si Si O O Si Si O O O O O O Si O O O O O O O Si O O Si O Si Si O O Si O O O Hf Hf O Hf Hf O Hf Hf O O O O O O Hf O O O O O O O O O Hf Hf O O O Hf Hf O O O Hf O O O O Hf O Hf O O Hf Hf O Hf Hf Hf Hf O O O O O Hf O Hf O O O O O Hf O O O Hf Ba O O O O O O O O Te Ba O O Te O Ba O Te Te Ba", "tags": "10101111000111100010000110110000000110011110001110101001110001100001000111221222111212212211122122212112111212222121112212112121112222112121112211111111111111111111", "positions_angstrom": [[0.01, 5.194, 10.991], [3.743, 7.962, 6.27], [7.176, 6.323, 13.057], [6.683, 7.696, 8.165], [8.742, 6.054, 13.327], [1.313, 7.944, 9.547], [7.131, 10.297, 11.759], [2.725, 5.641, 9.336], [7.82, 4.75, 7.323], [2.595, 2.684, 7.6], [5.491, 1.182, 6.436], [3.362, 0.392, 13.154], [4.891, 5.255, 12.527], [6.038, 0.486, 12.699], [6.45, 9.921, 10.324], [7.615, 5.301, 8.842], [2.109, 6.927, 8.58], [10.08, 1.79, 8.436], [6.267, 6.563, 10.632], [6.416, 6.373, 9.05], [4.412, 10.348, 8.398], [3.906, 3.559, 7.919], [4.159, 0.345, 6.862], [9.603, 8.564, 10.78], [4.932, 7.89, 12.529], [9.396, 4.462, 7.16], [2.528, 3.748, 12.261], [4.333, 0.853, 10.754], [6.806, 7.455, 6.553], [1.114, 6.364, 7.448], [6.284, 1.548, 8.933], [2.072, 2.208, 9.036], [2.573, 7.153, 5.418], [4.028, 4.717, 9.04], [5.128, 5.672, 8.387], [0.099, 3.707, 10.26], [10.173, 7.71, 9.559], [6.64, 1.864, 7.368], [7.368, 5.939, 6.298], [1.146, 5.952, 11.747], [9.967, 1.025, 12.187], [9.244, 5.062, 12.102], [9.339, 8.75, 12.36], [9.496, 8.738, 6.625], [3.752, 9.564, 5.97], [1.523, 3.654, 6.926], [4.561, 1.092, 12.364], [0.564, 2.251, 9.676], [4.523, 4.012, 10.384], [0.493, 5.216, 5.23], [4.86, 2.668, 12.519], [6.892, 3.44, 7.09], [10.064, 2.211, 13.196], [9.544, 8.254, 8.187], [1.056, 6.641, 5.856], [9.927, 6.143, 9.771], [8.391, 0.849, 11.552], [0.41, 1.154, 10.848], [3.296, 7.754, 7.834], [2.926, 1.389, 6.709], [8.011, 1.134, 6.97], [7.764, 9.044, 12.529], [4.032, 3.975, 11.98], [10.473, 7.84, 5.673], [5.292, 7.533, 5.938], [9.605, 1.288, 6.942], [10.063, 10.273, 6.56], [5.346, 0.381, 9.602], [0.107, 3.94, 6.222], [7.954, 8.522, 6.083], [10.096, 2.412, 5.834], [5.776, 6.608, 12.229], [5.55, 3.34, 18.436], [2.327, 6.649, 14.488], [1.795, 3.386, 22.366], [8.515, -0.115, 23.748], [7.04, 1.72, 18.813], [4.514, 6.891, 22.172], [3.268, -0.113, 23.757], [5.929, 1.636, 22.647], [8.339, 8.588, 20.155], [1.439, 8.684, 18.652], [1.703, 1.473, 18.973], [9.766, 3.389, 22.161], [0.563, 3.208, 18.653], [9.765, -0.112, 22.165], [4.564, 1.64, 24.124], [5.208, 8.646, 20.358], [4.514, -0.109, 22.169], [0.682, 5.137, 22.647], [8.19, 3.353, 18.404], [3.375, 2.367, 15.202], [0.446, 8.593, 20.503], [9.763, 6.888, 22.162], [1.794, 6.889, 22.367], [7.979, 0.044, 18.422], [9.812, 1.64, 24.121], [7.372, 8.638, 24.171], [7.372, 5.133, 24.176], [9.442, 6.999, 20.126], [5.929, 8.637, 22.649], [3.172, 1.708, 20.389], [8.349, 5.312, 19.906], [2.122, 1.637, 24.183], [1.754, 4.902, 18.63], [9.369, -0.132, 19.995], [5.687, 5.073, 20.457], [2.123, 8.638, 24.182], [0.277, -0.07, 18.507], [3.267, 6.887, 23.759], [7.044, -0.113, 22.356], [4.514, 3.394, 22.172], [1.794, -0.113, 22.369], [3.059, 3.15, 18.307], [0.681, 1.637, 22.651], [5.766, 1.673, 20.535], [6.864, 5.093, 18.428], [2.735, -0.504, 19.346], [9.813, 8.633, 24.122], [8.518, 6.884, 23.748], [9.554, 3.452, 19.988], [7.371, 1.635, 24.17], [4.43, 0.025, 20.126], [4.398, 6.739, 20.008], [0.68, 8.636, 22.65], [4.437, 2.058, 17.005], [7.044, 3.387, 22.357], [3.136, 4.98, 20.134], [7.067, 3.267, 13.983], [6.526, 1.894, 16.501], [7.041, 6.885, 22.364], [3.267, 3.387, 23.758], [9.813, 5.134, 24.118], [8.517, 3.384, 23.746], [9.108, 5.454, 14.775], [2.532, 0.977, 17.126], [4.564, 5.138, 24.133], [0.411, 5.189, 20.35], [2.121, 5.138, 24.178], [4.319, 3.379, 20.079], [0.396, 1.569, 20.559], [2.802, 5.448, 16.912], [4.566, 8.64, 24.128], [5.927, 5.135, 22.655], [1.189, 4.072, 14.276], [0.138, 5.12, 16.976], [2.0, 8.313, 16.661], [10.402, 7.307, 18.313], [9.624, 7.445, 13.239], [10.272, 10.001, 12.808], [5.499, 6.617, 18.351], [5.166, 0.628, 18.313], [8.084, 6.584, 17.426], [3.249, 7.03, 16.03], [6.422, 8.898, 17.324], [8.422, 1.705, 20.318], [2.659, 7.135, 19.084], [9.739, 6.662, 16.515], [6.689, 4.608, 16.406], [2.45, 8.055, 12.321], [4.476, 0.022, 15.751], [2.783, 0.528, 15.173], [7.714, 3.216, 15.678], [7.315, 3.353, 11.576]]}, "run_times": ["melt and quench of 2 cells with the learned potential PET-MAD, 64 runs (164 atoms): 2,436 to 5,922 s each on 4 vCPUs (AMD EPYC, Intel Xeon).", "r²SCAN relaxation, 127 runs (164 atoms): 134 to 1,048 s each on 16 vCPUs (AMD EPYC, Intel Xeon).", "HSE06 single point, 4 runs (164 atoms): 400 to 877 s each on 16 vCPUs (AMD EPYC, Intel Xeon)."]}